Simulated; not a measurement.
{"material": "amorphous Si₄₄C₂₆H₂₄O₆ at 2.116 g/cm³", "nominal_atomic_percent": {"C": 26.0, "H": 24.0, "O": 6.0, "Si": 44.0}, "how_its_cells_were_made": "Learned potentials (NEPs) cooled 6 melts of about 117 atoms (starting temperature 3000 to 3800 K) at 7.3 to 120 K/ps, at the stated density. Of several coolings of each, the amorphous one of lowest energy was annealed by the learned potential PET-MAD. The amorphous ones were 6 from the NEP fitted to PBEsol. VASP, in r²SCAN+rVV10 without spin, then relaxed each glass's atoms at 0 K. Springs hindered gas molecules from forming while it was hot, and O from bonding to C or H. The density is an input. So fast a quench leaves far more dangling bonds than a real film has, and the composition may really crystallise or unmix.", "cell": "Number 2 of 6. One cell's values scatter about the glass's.", "atoms_in_the_cell": {"C": 30, "H": 28, "O": 7, "Si": 51}, "structure": {"method": "A learned potential's quench, last relaxed in r²SCAN+rVV10 by our DFT code.", "cubic_cell_side_angstrom": 11.49, "positions_angstrom": {"C": [[11.1, 4.33, 8.16], [10.18, 1.44, 7.28], [8.08, 10.92, 2.04], [8.5, 3.04, 9.31], [9.16, 7.74, 0.65], [0.08, 3.72, 3.29], [9.55, 8.91, 3.62], [11.35, 6.61, 2.36], [7.35, 7.89, 5.72], [8.71, 4.83, 2.44], [6.59, 7.57, 2.86], [10.43, 10.63, 0.57], [10.07, 4.73, 11.3], [8.0, 10.61, 7.58], [7.14, 2.1, 3.37], [9.55, 2.09, 1.26], [6.76, 10.3, 4.58], [0.41, 10.86, 5.54], [5.25, 8.96, 7.19], [6.88, 4.99, 4.77], [7.54, 8.45, 9.47], [8.48, 5.55, 7.42], [7.26, 2.42, 6.65], [7.75, 0.07, 10.82], [7.41, 5.83, 10.22], [9.06, 0.41, 4.98], [7.07, 3.12, 0.19], [10.18, 6.99, 9.38], [9.91, 5.95, 5.01], [0.42, 0.63, 2.74]], "H": [[1.65, 4.84, 1.25], [6.03, 5.04, 2.16], [4.43, 2.74, 10.93], [1.99, 3.47, 9.33], [1.62, 11.22, 0.43], [5.41, 0.45, 7.0], [0.92, 5.66, 10.21], [4.82, 7.78, 9.71], [0.36, 7.82, 11.43], [2.3, 7.31, 1.17], [1.68, 2.87, 7.02], [5.72, 6.36, 8.13], [2.48, 2.78, 2.94], [4.74, 0.68, 3.17], [4.68, 2.7, 4.45], [3.03, 9.28, 8.72], [5.5, 0.16, 1.03], [4.75, 4.76, 9.65], [4.62, 8.16, 0.86], [4.52, 2.68, 7.38], [0.76, 8.14, 7.92], [2.22, 6.1, 5.41], [2.21, 5.17, 7.64], [2.21, 9.59, 3.91], [4.09, 10.57, 4.92], [4.86, 4.91, 0.41], [3.38, 11.11, 7.22], [5.4, 10.08, 9.61]], "O": [[4.75, 2.89, 1.91], [6.05, 1.67, 9.15], [0.46, 8.04, 4.87], [2.48, 8.91, 6.31], [9.26, 3.22, 4.88], [11.01, 2.27, 10.07], [0.93, 9.32, 1.93]], "Si": [[4.65, 7.61, 3.53], [0.75, 0.91, 4.48], [2.86, 5.22, 4.38], [10.69, 7.4, 4.01], [10.31, 5.61, 6.9], [9.95, 4.48, 3.87], [10.33, 8.18, 10.72], [10.25, 1.77, 5.36], [9.61, 9.61, 7.08], [10.07, 10.29, 4.94], [8.38, 6.76, 8.91], [5.7, 1.8, 7.53], [7.3, 1.81, 10.22], [1.44, 9.35, 5.13], [5.72, 8.74, 9.01], [7.48, 7.49, 11.14], [5.45, 7.64, 5.83], [7.44, 3.15, 4.92], [10.21, 2.72, 8.66], [6.86, 9.65, 6.41], [7.06, 5.68, 3.0], [6.06, 8.4, 1.19], [7.72, 0.22, 3.71], [11.3, 2.22, 2.11], [8.05, 6.17, 5.73], [5.02, 9.91, 3.94], [1.12, 5.16, 2.6], [10.59, 10.35, 10.12], [6.67, 10.76, 0.81], [7.63, 8.66, 4.04], [0.93, 7.79, 1.44], [9.81, 5.97, 1.29], [0.57, 10.89, 1.43], [7.6, 3.9, 7.91], [10.75, 2.98, 0.07], [9.07, 0.37, 0.77], [11.18, 11.27, 7.39], [11.0, 5.4, 9.78], [3.51, 9.64, 7.36], [9.33, 9.43, 1.78], [1.46, 3.95, 8.02], [5.27, 2.08, 3.21], [10.84, 7.69, 7.78], [8.28, 4.28, 10.72], [8.06, 3.01, 1.82], [1.75, 3.08, 4.23], [5.05, 5.34, 5.49], [8.46, 0.79, 6.76], [5.23, 3.47, 0.45], [6.02, 5.24, 9.05], [8.26, 10.27, 9.45]]}}, "density": {"method": "It's an input.", "g_per_cm3": 2.12}, "pressure": {"method": "The static pressure at that density, in r²SCAN+rVV10 by our DFT code.", "known_error": "It was within 1.5 GPa of VASP's in 19 films. It depends on the quench, and isn't a prediction of a deposited film's stress.", "gpa": -3.7}, "thermal_conductivity": {"method": "Calculated by the harmonic theory of Allen and Feldman, in r²SCAN+rVV10 without spin, by our plane-wave PAW DFT code. That relaxed the cell's atoms again at its volume, to 0.003 eV/Å, and found its force constants by perturbation theory, at 500 eV and the k-point (¼, ¼, ¼). They were interpolated to 4×4×4 wavevectors. The long-ranged forces of the Born charges are left out in this cell, where the filled and empty levels at that k-point, which may be a defect's, lie within 0.5 eV, and the levels there are smeared by 0.05 eV. A mode's diffusivity sums its couplings to the others by the heat flux, and we gave that sum's delta function a Gaussian's standard deviation of 1.6 meV, which is four spacings of the lower half of the modes. The modes have Bose–Einstein statistics, and the structure is frozen at every temperature. Anharmonicity, the long free paths of sound waves, any electrons' heat and a film's interfaces are left out.", "known_error": "It failed its check, and can read far too low. For 17 films of silicon nitride, silicon and carbon at room temperature, it gave a median 0.7 of the measured value, and 0.4 to 1.0 for eight in ten. It told them apart no better than one constant does. Hydrogenated silicon came out at a third of the measured value, and a bulk diamond-like carbon at under a tenth. Three carbon films read 0.8 to 1.5 at room temperature, and 0.4 to 0.9 at 100 K.", "cautions": ["Some of these results are doubtful; see the notes after them."], "at_300_k_w_per_m_k": 0.641, "along_x_y_and_z_at_300_k_w_per_m_k": [0.307, 0.835, 0.781], "by_temperature_w_per_m_k": {"100 K": 0.3, "150 K": 0.433, "200 K": 0.527, "250 K": 0.593, "300 K": 0.641, "400 K": 0.702, "500 K": 0.736, "600 K": 0.757}, "notes_on_the_results": {"cautions": ["In this cell, halving or doubling the Gaussian changes the value at 100 K by 16%."]}}, "run_times": ["r²SCAN+rVV10 relaxation, perturbation theory and Allen–Feldman sums in our DFT code (116 atoms): 705 s on 16 vCPUs (AMD EPYC)."]}